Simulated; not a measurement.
{"formula": "CsPbBr3", "space_group": "Pnma", "property": "a U for most anions' p and metals' d shells, and the gap", "method": {"name": "ACBN0, starting from the crystal as relaxed in r²SCAN+rVV10", "program": "Octopus 16.4; Quantum ESPRESSO 7.5", "run_in": "PBEsol+U by ACBN0", "as_run": ["Octopus calculated a U, less its J, for each shell below, from its own orbitals and occupations by ACBN0, self-consistently in PBEsol, without spin or spin–orbit coupling and with no atom moved."], "by_quantity": ["band gap: PBEsol with ACBN0's U's"], "in_general": "ACBN0 gives most anions' p shells and most metals' filled or filling d shells a U, from their Hartree–Fock energy, self-consistently in PBEsol without spin–orbit coupling. Its orbitals aren't orthogonalised, which can change gaps by 1 eV. A magnet starts from its ground state's order, and its orbitals' states aren't searched. On 67 crystals, four magnetic, our tests missed measured gaps by 0.5 eV on average, and by up to 2.4. Octopus calculates the U's and the bands, and Quantum ESPRESSO checks the gap with the same U's. Our own scripts read the gaps from them."}, "notes": ["Octopus calculated a U, less its J, for each shell below, from its own orbitals and occupations by ACBN0, self-consistently in PBEsol, without spin or spin–orbit coupling and with no atom moved.", "The band edges were sought on the k-mesh, and at the ground state's own edges and nearest valleys."], "values": {"band_gap_by_ACBN0_in_eV": 2.82, "mean_U_of_the_most_electronegative_anion's_p_shell_by_ACBN0_in_eV": 4.9}, "structure": {"cell": {"a": 8.434, "b": 11.736, "c": 7.909}, "sites": [["Cs", "4c", 0.0727, 0.25, 0.4746], ["Pb", "4a", 0, 0, 0], ["Br", "4c", 0.4958, 0.25, 0.57], ["Br", "8d", 0.196, 0.5362, 0.6891]], "relaxed_in": "r²SCAN+rVV10", "starting_structure": "a measured one from the Crystallography Open Database"}, "notes_on_the_results": {"notes": ["Hubbard U: Pb 5d 14.67, Br1 4p 4.89 and Br2 4p 4.86 eV. No other shell gets one. A state counts towards a U by its share on that shell, so the U is smaller, often by half, where the shell's band mixes with another.", "Band gap: those U's give 2.82 eV (Quantum ESPRESSO, which checks it, gives 2.82 eV). It is direct. In plain PBEsol, on the same structure, the gap is 1.91 eV."]}, "run_times": {"this_calculation": ["Octopus, PBEsol ACBN0 self-consistent DFT+U ground state with a second run without U (20 atoms, 2×2×2 k-mesh, 48×50×70 real-space grid): 49 min on 16 vCPUs (AMD EPYC)."]}}